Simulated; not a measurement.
{"formula": "C14H14N4O4", "space_group": "P-1", "property": "relaxed structure and formation energy", "method": {"name": "r²SCAN+rVV10", "program": "dft", "known_error": "On molecular and organic crystals with hydrogen in our tests, none with a Hubbard U, it put 14 formation energies 0.1 eV per atom below their measured enthalpies, and made volumes 5% too small, on average. Its competing phases and elements may have used any of our builds. Put on one zero, their energies agreed within 0.13 meV per atom in nine of ten, but about one magnetic run in fifty ended in another state."}, "notes": ["The hull is built from a list of measured and predicted phases of these elements, in the same method. Most of those were relaxed by a learned potential and then loosely by DFT, which in a few left the potential's cell as it was.", "The formation energy leaves out zero-point energy, which matters with so much hydrogen.", "The cohesive energy is relative to free atoms, and not to free molecules.", "An organic compound can lie far above the hull and still keep, since its bonds change only over high barriers.", "The groups are judged by their atoms' distances, and leave out bonds to metals.", "A label such as C1 counts that element's sites, in the structure's order.", "The formation energy is relative to graphite, H₂ molecules, O₂ molecules and N₂ molecules.", "Our list of phases has no other structure of this formula, so none was compared."], "caution": "Some of these results are doubtful; see the notes after them.", "structure": {"cell": {"a": 4.62, "b": 8.541, "c": 8.823, "alpha": 107.24, "beta": 96.14, "gamma": 98.44}, "sites": [["C", "2i", 0.0413, 0.2437, 0.0329], ["C", "2i", 0.0421, 0.5187, 0.6997], ["C", "2i", 0.0647, 0.0906, 0.5148], ["C", "2i", 0.1646, 0.7889, 0.8719], ["C", "2i", 0.1721, 0.5254, 0.2147], ["C", "2i", 0.2147, 0.4029, 0.0782], ["C", "2i", 0.2881, 0.1155, 0.4079], ["H", "2i", 0.0632, 0.1496, 0.9236], ["H", "2i", 0.1105, 0.8411, 0.5051], ["H", "2i", 0.0917, 0.4288, 0.5948], ["H", "2i", 0.1723, 0.1514, 0.6397], ["H", "2i", 0.3047, 0.9107, 0.8998], ["H", "2i", 0.2972, 0.6515, 0.2501], ["H", "2i", 0.4446, 0.7104, 0.637], ["O", "2i", 0.3551, 0.0027, 0.3035], ["O", "2i", 0.4041, 0.275, 0.4394], ["N", "2i", 0.2047, 0.6725, 0.7407], ["N", "2i", 0.4175, 0.4294, 0.9749]], "relaxed_in": "r²SCAN+rVV10", "before_relaxation": {"source": "a measured one from the Crystallography Open Database", "space_group": "P-1", "cell": {"a": 4.738, "b": 8.954, "c": 9.073, "alpha": 108.33, "beta": 92.84, "gamma": 99.98}, "sites": [["C", "2i", 0.0459, 0.2508, 0.0317], ["C", "2i", 0.0494, 0.5263, 0.7038], ["C", "2i", 0.0677, 0.0872, 0.5168], ["C", "2i", 0.1621, 0.7821, 0.8749], ["C", "2i", 0.1664, 0.518, 0.212], ["C", "2i", 0.2138, 0.4035, 0.0774], ["C", "2i", 0.2803, 0.114, 0.4058], ["H", "2i", 0.0719, 0.1724, 0.9408], ["H", "2i", 0.0835, 0.8536, 0.4885], ["H", "2i", 0.0846, 0.4493, 0.6143], ["H", "2i", 0.1649, 0.13, 0.6224], ["H", "2i", 0.2744, 0.8851, 0.9047], ["H", "2i", 0.2764, 0.6217, 0.2449], ["H", "2i", 0.4932, 0.7224, 0.6251], ["O", "2i", 0.337, 0.0088, 0.2974], ["O", "2i", 0.4003, 0.2664, 0.4409], ["N", "2i", 0.2093, 0.6739, 0.7448], ["N", "2i", 0.4247, 0.4312, 0.9759]]}}, "values": {"formation_energy_eV_per_atom": -0.223, "energy_above_hull_meV_per_atom": 243, "cohesive_energy_eV_per_atom": 4.98, "band_gap_eV": 1.91, "gap_is_direct": false, "least_direct_gap_eV": 1.95, "density_g_per_cm3": 1.55, "volume_Å3_per_atom": 9.02, "magnetic_order": "none", "covalent_groups_of_non_metals_per_formula_unit": {"C10H8N4": 1, "C4H6O4": 1}, "dimensions_of_bonding": 0, "is_polar": false, "nearest_neighbours_Å": {"H–O": 1.04, "C–H": 1.08, "C–O": 1.22, "N–N": 1.25, "C–N": 1.33, "C–C": 1.38}, "neighbours": {"C1 and C5": "1 H at 1.08 Å and 2 C at 1.38 to 1.40 Å (C–C–C 118°)", "C2 and C4": "1 H at 1.08 to 1.09 Å, 1 N at 1.33 to 1.34 Å and 1 C at 1.38 to 1.39 Å (N–C–C 122 to 123°)", "C3": "2 H at 1.09 Å (106° apart) and 2 C at 1.50 and 1.51 Å (C–C–C 113°)", "C6": "2 C at 1.39 and 1.40 Å and 1 N at 1.42 Å", "C7": "2 O at 1.22 and 1.32 Å (124° apart) and 1 C at 1.50 Å", "H1, H2, H3, H4, H5 and H6": "1 C at 1.08 to 1.09 Å", "H7": "1 O at 1.04 Å, facing 1 N at 1.57 Å (O–H···N 175°)", "O1": "1 C at 1.22 Å", "O2": "1 H at 1.04 Å and 1 C at 1.32 Å", "N1": "2 C at 1.33 and 1.34 Å (119° apart)", "N2": "1 N at 1.25 Å and 1 C at 1.42 Å (N–N–C 114°)"}, "lowest_mixture_of_other_formulas": [{"formula": "NH4CH2O2N", "space_group": "Ibam", "share_of_atoms": 0.458, "formation_energy_eV_per_atom": -0.731, "structure_is_from": "the Materials Project"}, {"formula": "C", "share_of_atoms": 0.347}, {"formula": "NH3·H2O", "space_group": "Pbca", "share_of_atoms": 0.194, "formation_energy_eV_per_atom": -0.675}], "energy_above_that_mixture_meV_per_atom": 243}, "measured": ["Measured at 298 K: a = 4.738 Å, b = 8.954 Å, c = 9.073 Å, α = 108.33°, β = 92.84° and γ = 99.98° (Zhang et al., Acta Crystallographica C, 2005; COD 2014647). The relaxed volume is 9.2% smaller. In the measured cell, the relaxed fractional coordinates put every atom but H within 0.13 Å of its measured place, and every H within 0.28 Å. A measured place of H is often rough, above all where it was found with X-rays, which hardly see H and put it too near the atom that it is bonded to.", "Measured: volume 9.93 Å³/atom (298 K, diffraction)."], "notes_on_the_results": {"notes": ["DFT reaches this structure both by itself and after a learned potential has taken the relaxation's first steps. No distortion of lower symmetry was looked for, except any that an order of spins or orbitals brings, so the crystal may be unstable against one.", "Its volume ends 9% smaller than in the measured structure from which it began. The calculation leaves out thermal and zero-point expansion.", "The strongest bonds, judged by their lengths, form separate C₁₀H₈N₄ and C₄H₆O₄ groups, and the shortest contact between those is H–N at 1.57 Å. Between atoms other than H it is O–N at 2.61 Å.", "No moments survive from a start with parallel spins.", "The band gap is indirect, from a point near k = (0.2, 0.03, −0.33) to the zone-boundary point k = (0.5, −0.5, 0). The least direct gap lies at the zone-boundary point k = (0.5, −0.5, 0). Here k is in the reciprocal axes of the conventional cell.", "In our tests on crystals of molecules, so narrow a gap in r²SCAN+rVV10 was typically 25 to 40% narrower than HSE06's, which may itself be too narrow."]}, "run_times": {"relaxation_and_ground_state": ["The learned potential PET-MAD, first guess at the structure, which DFT may not use (36 atoms): 29 s on 4 vCPUs (AMD EPYC).", "r²SCAN+rVV10 single point, 2 runs (36 atoms, 36 k-points, spin-polarised): 9 to 10 s each on 16 vCPUs (AMD EPYC).", "r²SCAN+rVV10 relaxation, 5 runs (36 atoms): from 8 s (36 k-points, 2 steps) to 25 s (36 k-points, 14 steps) on 16 vCPUs (AMD EPYC), summing to 75 s.", "r²SCAN+rVV10 single point with band energies, 3 runs (36 atoms, 36 k-points): from 8 s (bands at 15 k-points) to 9 s (bands at 46 k-points) on 16 vCPUs (AMD EPYC), summing to 26 s.", "Together these used 34 vCPU-minutes."]}}